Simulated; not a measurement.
{"material": "amorphous Zn₄₀B₂₄Ge₁₈Si₁₈ oxide", "nominal_atomic_percent": {"B": 9.68, "Ge": 7.26, "O": 59.68, "Si": 7.26, "Zn": 16.13}, "how_its_cells_were_made": "The learned potential PET-MAD-S 1.6 cooled 6 melts of about 99 atoms (starting temperature 3000 to 3800 K) at 82 to 110 K/ps, with its pressure corrected to DFT's, to 45% of their starting temperature, and then to 300 K in a few ps. VASP, in r²SCAN+rVV10 without spin, then relaxed each glass's atoms and volume at 0 K. Springs kept the hot anions from pairing. So fast a quench leaves more disorder than a real glass has, and the composition may really crystallise or unmix.", "caution": "Some of these results are doubtful; see the notes after them.", "cells": 6, "density": {"method": "The volume that VASP's r²SCAN+rVV10 gave after the learned potential's quench.", "known_error": "It was 4% from the measured density (root mean square) in 45 oxide glasses and dense films.", "g_per_cm3": 3.84}, "thermal_conductivity": {"method": "Calculated by the harmonic theory of Allen and Feldman, in r²SCAN+rVV10 without spin, by our plane-wave PAW DFT code. That relaxed each cell's atoms again at its volume, to 0.003 eV/Å, and found its force constants by perturbation theory, at 500 eV and Γ. They were interpolated to 4×4×4 wavevectors, with the long-ranged forces of the Born charges. A mode's diffusivity sums its couplings to the others by the heat flux, and we gave that sum's delta function a Gaussian's standard deviation of 1.3 meV, which is four spacings of the lower half of the modes. The modes have Bose–Einstein statistics, and the structure is frozen at every temperature. Anharmonicity, the long free paths of sound waves, any electrons' heat and a film's interfaces are left out.", "known_error": "It usually reads low, and it failed its check on films. For about 55 bulk oxide glasses at room temperature, it gave a median 0.8 of the measured value, and 0.65 to 1.1 for eight in ten. About a quarter of those were measured as diffusivities, which we multiplied by our own heat capacities. For 19 oxide and nitride films the median was 0.8 too, but that range was 0.5 to 1.6, and it predicted the changes between one laboratory's films no better than assuming none. In–Zn and In–Ga–Zn oxides read 0.45 to 0.75, and no oxide of Hf or Zr could be checked. Other temperatures are nearly unchecked, and the cold values can be much lower still, as Si₃N₄'s was at 100 K.", "numerical_tests": "In tests on three to fourteen oxide cells each, other k-points, a higher cutoff or HSE06 moved the value at 300 K by under 2%. Twice the atoms moved Al₂O₃'s by 2%, and SiO₂'s by −1 ± 8%. VASP's force constants, with our own sum, agreed within 3% in two cells.", "cautions": ["Some of these results are doubtful; see the notes after them."], "at_300_k_w_per_m_k": 0.615, "its_standard_error_over_the_cells": 0.009, "by_cell_at_300_k_w_per_m_k": {"1": 0.61, "2": 0.609, "3": 0.584, "4": 0.608, "5": 0.64, "6": 0.642}, "thermal_diffusivity_at_300_k_mm2_per_s": 0.277, "by_temperature_w_per_m_k": {"100 K": 0.382, "150 K": 0.482, "200 K": 0.544, "250 K": 0.585, "300 K": 0.615, "400 K": 0.655, "500 K": 0.68, "600 K": 0.696}, "notes_on_the_results": {"cautions": ["In cell 2, some interpolated modes away from Γ are imaginary, and are left out."]}}, "minimum_thermal_conductivity": {"method": "Cahill and Pohl's formula, for comparison, with the speeds of sound from Voigt's averages of VASP's r²SCAN+rVV10 elastic constants. For those a learned potential proposed how the ions follow a strain.", "known_error": "For about 75 oxides and nitrides, the value at 300 K was a median 1.0 times the measured one, and 0.7 to 1.6 for eight in ten. Such cells' Young's moduli average about a fifth under the measured ones, so the speeds are probably a tenth low.", "longitudinal_and_transverse_speeds_km_per_s": [5.16, 2.72], "at_300_k_w_per_m_k": 0.98, "at_high_temperature_w_per_m_k": 1.1}, "thermodynamics": {"method": "Our harmonic sums over the same r²SCAN+rVV10 modes of our DFT code, at constant volume.", "known_error": "They weren't checked against measurements. They leave out anharmonicity, expansion, the glass transition and the configurational entropy.", "heat_capacity_j_per_g_k": {"100 K": 0.25, "150 K": 0.361, "200 K": 0.45, "250 K": 0.521, "300 K": 0.579, "400 K": 0.664, "500 K": 0.72, "600 K": 0.758}, "vibrational_entropy_at_300_k_j_per_k_and_mole_of_atoms": 17.8, "zero_point_energy_mev_per_atom": 90.0}, "vibrations": {"method": "Our sums over the same harmonic r²SCAN+rVV10 modes and Allen–Feldman diffusivities of our DFT code, with the cells pooled. A participation ratio is 1 where all atoms share a mode's energy equally.", "known_error": "They weren't checked against measurements. In four cells of various glasses, VASP's wavenumbers agreed within about 5 cm⁻¹ (root mean square). So small a cell describes the lowest band poorly, and overstates a localised mode's participation ratio.", "columns": ["per cent of the modes", "their mean diffusivity in mm²/s", "per cent of the conductivity at 300 K", "their mean participation ratio at Γ", "per cent of the infrared intensity at Γ, by the Born charges of every cell"], "by_wavenumber_per_cm": {"0 to 100": [9.2, 0.557, 27.8, 0.28, 0.6], "100 to 200": [17.5, 0.387, 35.5, 0.36, 2.8], "200 to 300": [13.8, 0.266, 17.9, 0.37, 4.5], "300 to 400": [10.4, 0.169, 7.7, 0.32, 4.7], "400 to 500": [8.8, 0.125, 4.1, 0.22, 6.7], "500 to 600": [7.9, 0.118, 3.0, 0.18, 7.0], "600 to 700": [7.1, 0.077, 1.4, 0.14, 5.9], "700 to 800": [5.7, 0.075, 0.9, 0.11, 7.2], "800 to 900": [4.3, 0.078, 0.5, 0.09, 8.2], "900 to 1000": [4.6, 0.098, 0.6, 0.1, 11.4], "1000 to 1100": [3.6, 0.075, 0.3, 0.08, 8.3], "1100 to 1200": [1.8, 0.062, 0.1, 0.05, 5.7], "1200 to 1300": [1.5, 0.095, 0.1, 0.04, 7.6], "1300 to 1400": [2.2, 0.116, 0.1, 0.05, 11.7], "1400 to 1500": [1.3, 0.131, 0.0, 0.04, 6.4], "1500 to 1600": [0.2, 0.119, 0.0, 0.02, 0.8], "2000 to 2100": [0.1, 0.007, 0.0, 0.02, 0.3]}}, "dielectric_response": {"method": "Perturbation theory in r²SCAN+rVV10 by our DFT code, on a shifted 2×2×2 mesh, with the ions' part from the harmonic modes at Γ. One soft mode can dominate that part in a cell, so these are medians over every cell.", "known_error": "These weren't themselves checked against measurements. In 356 oxide cells both constants were a median 2% above those of a method in VASP, whose static constant erred by about 25% against measured oxides. That one was 1.6 to 1.8 times too high for five of nine films with much La or Zr, and only 0.4 to 0.6 of the four highest measured constants, those of Nb₂O₅, SrTa₂O₆, LaLuO₃ and a bismuth borate.", "electronic_dielectric_constant": 2.9, "static_dielectric_constant": 7.85, "mean_born_charges_e": {"B": 2.25, "Ge": 3.32, "O": -1.74, "Si": 3.26, "Zn": 2.12}}, "notes_on_the_results": {"caution": ["In these cells, as last relaxed in r²SCAN+rVV10 by our DFT code, boron has only two neighbours within 2 Å at 1 of 58 sites. The learned potential's fast quench often leaves such atoms, which a real glass needn't have. In r²SCAN+rVV10, cells with them typically have a harmonic mode at 1,800 to 2,100 cm⁻¹, which cells without them lack."]}, "run_times": ["r²SCAN+rVV10 relaxation, perturbation theory with a field and Allen–Feldman sums in our DFT code, 6 runs (97 to 102 atoms): 435 to 494 s each on 16 vCPUs (AMD EPYC)."]}